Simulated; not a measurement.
{"formula": "CsSn2(AsO4)3", "space_group": "R-3c", "property": "infrared spectrum", "method": {"name": "r²SCAN, from the harmonic vibrations at Γ and the Born charges", "program": "dft", "known_error": "In our tests of r²SCAN on 200 measured infrared and Raman lines of 41 crystals, half of the frequencies were within 1.6% and nine in ten within 7%, soft ones worst, but no intensity was compared with a measurement."}, "notes": ["By symmetry, the optical modes are 8A1g + 17Eg, seen in Raman spectra alone; 9A2u + 18Eu, seen in infrared spectra alone; and 9A1u + 9A2g, seen in neither.", "Only a few kinds of bond are examined in naming a mode's motion, so it may also stretch others.", "The lines are at their harmonic, transverse frequencies, and a negative one is imaginary. Stability away from Γ wasn't calculated. Intensities are areas, averaged over directions and for a mole of the formula as it's written. A relative one has the largest as 100, and is null where symmetry forbids the line. Brackets give the direction of the field that is absorbed. Only the main shares of the kinetic energy are given.", "The values leave out spin–orbit coupling.", "The remaining notes are on the crystal's structure and ground state.", "The gap in r²SCAN is typically 20 to 30% too narrow, by our tests."], "caution": "Some of these results are doubtful; see the notes after them.", "structure": {"cell": {"a": 8.7, "c": 25.483}, "sites": [["Cs", "6b", 0, 0, 0], ["Sn", "12c", 0, 0, 0.153], ["As", "18e", 0.2766, 0, 0.25], ["O", "36f", 0.0355, 0.1967, 0.8974], ["O", "36f", 0.0856, 0.2199, 0.1991]], "relaxed_in": "r²SCAN", "starting_structure": "a calculated one from the Materials Cloud three-dimensional crystals database, as copied in the data set Massive Atomic Diversity"}, "values": {"infrared_active_lines": 27, "strongest_line_cm-1": null, "as_calculated_for_the_unstable_structure": {"strongest_line_cm-1": 885, "its_intensity_km_per_mol": 3442, "total_intensity_km_per_mol": 12127, "highest_polar_longitudinal_frequency_cm-1": 1002, "lines": [{"frequency_cm-1": -74, "symmetry": "A2g", "relative_intensity": null, "raman_active": false, "kinetic_energy": "O 95%", "motion": "turns AsO₄ groups"}, {"frequency_cm-1": 26, "symmetry": "A2u (∥ c)", "relative_intensity": 0, "raman_active": false, "kinetic_energy": "O 93%", "motion": "turns AsO₄ groups"}, {"frequency_cm-1": 46, "symmetry": "Eu (⊥ c)", "relative_intensity": 0, "raman_active": false, "kinetic_energy": "Cs 93%"}, {"frequency_cm-1": 58, "symmetry": "Eu (⊥ c)", "relative_intensity": 0, "raman_active": false, "kinetic_energy": "Cs 84%"}, {"frequency_cm-1": 72, "symmetry": "Eg", "relative_intensity": null, "raman_active": true, "kinetic_energy": "O 87%", "motion": "turns AsO₄ groups"}, {"frequency_cm-1": 94, "symmetry": "A1u", "relative_intensity": null, "raman_active": false, "kinetic_energy": "Cs 88%"}, {"frequency_cm-1": 105, "symmetry": "Eg", "relative_intensity": null, "raman_active": true, "kinetic_energy": "O 70%, As 24%"}, {"frequency_cm-1": 107, "symmetry": "A2u (∥ c)", "relative_intensity": 0, "raman_active": false, "kinetic_energy": "Cs 69%"}, {"frequency_cm-1": 109, "symmetry": "Eu (⊥ c)", "relative_intensity": 0, "raman_active": false, "kinetic_energy": "O 68%, As 17%"}, {"frequency_cm-1": 113, "symmetry": "A1g", "relative_intensity": null, "raman_active": true, "kinetic_energy": "Sn 51%, As 26%, O 24%"}, {"frequency_cm-1": 113, "symmetry": "Eg", "relative_intensity": null, "raman_active": true, "kinetic_energy": "Sn 64%, As 19%, O 17%"}, {"frequency_cm-1": 142, "symmetry": "Eu (⊥ c)", "relative_intensity": 0, "raman_active": false, "kinetic_energy": "O 42%, As 28%, Sn 25%"}, {"frequency_cm-1": 144, "symmetry": "Eg", "relative_intensity": null, "raman_active": true, "kinetic_energy": "O 58%, Sn 25%, As 16%"}, {"frequency_cm-1": 148, "symmetry": "A2g", "relative_intensity": null, "raman_active": false, "kinetic_energy": "As 50%, O 28%, Sn 22%", "motion": "shifts AsO₄ groups"}, {"frequency_cm-1": 148, "symmetry": "Eg", "relative_intensity": null, "raman_active": true, "kinetic_energy": "O 56%, As 42%", "motion": "shifts AsO₄ groups"}, {"frequency_cm-1": 151, "symmetry": "A2u (∥ c)", "relative_intensity": 1, "raman_active": false, "kinetic_energy": "O 53%, As 33%", "motion": "shifts AsO₄ groups"}, {"frequency_cm-1": 153, "symmetry": "A1g", "relative_intensity": null, "raman_active": true, "kinetic_energy": "O 75%, As 19%"}, {"frequency_cm-1": 160, "symmetry": "A2g", "relative_intensity": null, "raman_active": false, "kinetic_energy": "O 72%, Sn 16%"}, {"frequency_cm-1": 165, "symmetry": "Eu (⊥ c)", "relative_intensity": 4, "raman_active": false, "kinetic_energy": "O 79%", "motion": "turns AsO₄ groups"}, {"frequency_cm-1": 165, "symmetry": "A1u", "relative_intensity": null, "raman_active": false, "kinetic_energy": "O 60%, As 31%", "motion": "shifts AsO₄ groups"}, {"frequency_cm-1": 181, "symmetry": "Eu (⊥ c)", "relative_intensity": 12, "raman_active": false, "kinetic_energy": "O 74%, Sn 16%"}, {"frequency_cm-1": 200, "symmetry": "A1u", "relative_intensity": null, "raman_active": false, "kinetic_energy": "O 87%"}, {"frequency_cm-1": 201, "symmetry": "Eu (⊥ c)", "relative_intensity": 6, "raman_active": false, "kinetic_energy": "Sn 52%, O 38%"}, {"frequency_cm-1": 207, "symmetry": "A2u (∥ c)", "relative_intensity": 11, "raman_active": false, "kinetic_energy": "O 70%, Sn 24%"}, {"frequency_cm-1": 208, "symmetry": "Eg", "relative_intensity": null, "raman_active": true, "kinetic_energy": "Sn 50%, O 40%"}, {"frequency_cm-1": 214, "symmetry": "A2g", "relative_intensity": null, "raman_active": false, "kinetic_energy": "Sn 44%, O 35%, As 21%"}, {"frequency_cm-1": 216, "symmetry": "A1g", "relative_intensity": null, "raman_active": true, "kinetic_energy": "O 85%", "motion": "bends AsO₄ groups"}, {"frequency_cm-1": 225, "symmetry": "A1u", "relative_intensity": null, "raman_active": false, "kinetic_energy": "Sn 63%, O 34%"}, {"frequency_cm-1": 225, "symmetry": "Eu (⊥ c)", "relative_intensity": 0, "raman_active": false, "kinetic_energy": "O 84%", "motion": "bends AsO₄ groups"}, {"frequency_cm-1": 255, "symmetry": "Eg", "relative_intensity": null, "raman_active": true, "kinetic_energy": "O 86%"}, {"frequency_cm-1": 293, "symmetry": "Eu (⊥ c)", "relative_intensity": 0, "raman_active": false, "kinetic_energy": "O 73%, As 24%"}, {"frequency_cm-1": 295, "symmetry": "Eg", "relative_intensity": null, "raman_active": true, "kinetic_energy": "O 70%, As 25%", "motion": "bends AsO₄ groups"}, {"frequency_cm-1": 298, "symmetry": "Eu (⊥ c)", "relative_intensity": 21, "raman_active": false, "kinetic_energy": "O 90%", "motion": "bends AsO₄ groups"}, {"frequency_cm-1": 302, "symmetry": "Eg", "relative_intensity": null, "raman_active": true, "kinetic_energy": "O 80%, As 15%"}, {"frequency_cm-1": 315, "symmetry": "A2g", "relative_intensity": null, "raman_active": false, "kinetic_energy": "O 50%, As 45%"}, {"frequency_cm-1": 329, "symmetry": "A2u (∥ c)", "relative_intensity": 24, "raman_active": false, "kinetic_energy": "O 88%", "motion": "bends AsO₄ groups"}, {"frequency_cm-1": 334, "symmetry": "A1u", "relative_intensity": null, "raman_active": false, "kinetic_energy": "O 63%, As 32%"}, {"frequency_cm-1": 337, "symmetry": "Eu (⊥ c)", "relative_intensity": 0, "raman_active": false, "kinetic_energy": "O 71%, As 28%", "motion": "bends AsO₄ groups"}, {"frequency_cm-1": 341, "symmetry": "A1g", "relative_intensity": null, "raman_active": true, "kinetic_energy": "O 97%", "motion": "bends AsO₄ groups"}, {"frequency_cm-1": 346, "symmetry": "Eg", "relative_intensity": null, "raman_active": true, "kinetic_energy": "O 67%, As 23%", "motion": "bends AsO₄ groups"}, {"frequency_cm-1": 348, "symmetry": "Eu (⊥ c)", "relative_intensity": 2, "raman_active": false, "kinetic_energy": "As 43%, O 38%, Sn 19%", "motion": "bends AsO₄ groups"}, {"frequency_cm-1": 357, "symmetry": "A1u", "relative_intensity": null, "raman_active": false, "kinetic_energy": "O 69%, As 21%", "motion": "bends AsO₄ groups"}, {"frequency_cm-1": 357, "symmetry": "A2u (∥ c)", "relative_intensity": 2, "raman_active": false, "kinetic_energy": "As 49%, Sn 32%, O 19%"}, {"frequency_cm-1": 370, "symmetry": "A2g", "relative_intensity": null, "raman_active": false, "kinetic_energy": "O 82%, As 18%", "motion": "bends AsO₄ groups"}, {"frequency_cm-1": 377, "symmetry": "Eg", "relative_intensity": null, "raman_active": true, "kinetic_energy": "O 59%, As 32%", "motion": "bends AsO₄ groups"}, {"frequency_cm-1": 388, "symmetry": "A1g", "relative_intensity": null, "raman_active": true, "kinetic_energy": "As 36%, O 36%, Sn 28%"}, {"frequency_cm-1": 410, "symmetry": "Eu (⊥ c)", "relative_intensity": 10, "raman_active": false, "kinetic_energy": "O 88%", "motion": "bends AsO₄ groups"}, {"frequency_cm-1": 414, "symmetry": "Eg", "relative_intensity": null, "raman_active": true, "kinetic_energy": "O 86%", "motion": "bends AsO₄ groups"}, {"frequency_cm-1": 425, "symmetry": "A1g", "relative_intensity": null, "raman_active": true, "kinetic_energy": "O 98%", "motion": "bends AsO₄ groups"}, {"frequency_cm-1": 427, "symmetry": "A1u", "relative_intensity": null, "raman_active": false, "kinetic_energy": "O 96%", "motion": "bends AsO₄ groups"}, {"frequency_cm-1": 466, "symmetry": "A2u (∥ c)", "relative_intensity": 2, "raman_active": false, "kinetic_energy": "O 71%, As 27%", "motion": "bends AsO₄ groups"}, {"frequency_cm-1": 490, "symmetry": "Eg", "relative_intensity": null, "raman_active": true, "kinetic_energy": "O 69%, As 25%", "motion": "bends AsO₄ groups"}, {"frequency_cm-1": 495, "symmetry": "Eu (⊥ c)", "relative_intensity": 15, "raman_active": false, "kinetic_energy": "O 68%, As 25%", "motion": "bends AsO₄ groups"}, {"frequency_cm-1": 508, "symmetry": "A2g", "relative_intensity": null, "raman_active": false, "kinetic_energy": "O 67%, As 24%", "motion": "bends AsO₄ groups"}, {"frequency_cm-1": 804, "symmetry": "Eg", "relative_intensity": null, "raman_active": true, "kinetic_energy": "O 85%", "motion": "stretches As–O antisymmetrically"}, {"frequency_cm-1": 807, "symmetry": "Eu (⊥ c)", "relative_intensity": 25, "raman_active": false, "kinetic_energy": "O 85%", "motion": "stretches As–O antisymmetrically"}, {"frequency_cm-1": 845, "symmetry": "A1g", "relative_intensity": null, "raman_active": true, "kinetic_energy": "O 88%", "motion": "stretches As–O antisymmetrically"}, {"frequency_cm-1": 848, "symmetry": "Eu (⊥ c)", "relative_intensity": 34, "raman_active": false, "kinetic_energy": "O 86%", "motion": "stretches As–O antisymmetrically"}, {"frequency_cm-1": 850, "symmetry": "Eg", "relative_intensity": null, "raman_active": true, "kinetic_energy": "O 86%", "motion": "stretches As–O antisymmetrically"}, {"frequency_cm-1": 860, "symmetry": "A2u (∥ c)", "relative_intensity": 77, "raman_active": false, "kinetic_energy": "O 84%, As 15%", "motion": "stretches As–O antisymmetrically"}, {"frequency_cm-1": 884, "symmetry": "Eg", "relative_intensity": null, "raman_active": true, "kinetic_energy": "O 86%", "motion": "stretches As–O antisymmetrically"}, {"frequency_cm-1": 885, "symmetry": "Eu (⊥ c)", "relative_intensity": 100, "raman_active": false, "kinetic_energy": "O 86%", "motion": "stretches As–O antisymmetrically"}, {"frequency_cm-1": 891, "symmetry": "A2g", "relative_intensity": null, "raman_active": false, "kinetic_energy": "O 85%", "motion": "stretches As–O antisymmetrically"}, {"frequency_cm-1": 915, "symmetry": "A1u", "relative_intensity": null, "raman_active": false, "kinetic_energy": "O 94%", "motion": "stretches As–O"}, {"frequency_cm-1": 940, "symmetry": "Eg", "relative_intensity": null, "raman_active": true, "kinetic_energy": "O 98%", "motion": "stretches As–O symmetrically"}, {"frequency_cm-1": 941, "symmetry": "Eu (⊥ c)", "relative_intensity": 3, "raman_active": false, "kinetic_energy": "O 98%", "motion": "stretches As–O"}, {"frequency_cm-1": 970, "symmetry": "A1g", "relative_intensity": null, "raman_active": true, "kinetic_energy": "O 98%", "motion": "stretches As–O"}, {"frequency_cm-1": 999, "symmetry": "A2g", "relative_intensity": null, "raman_active": false, "kinetic_energy": "O 87%", "motion": "stretches As–O antisymmetrically"}, {"frequency_cm-1": 1000, "symmetry": "A2u (∥ c)", "relative_intensity": 0, "raman_active": false, "kinetic_energy": "O 87%", "motion": "stretches As–O antisymmetrically"}, {"frequency_cm-1": 1003, "symmetry": "A1u", "relative_intensity": null, "raman_active": false, "kinetic_energy": "O 91%", "motion": "stretches As–O"}]}}, "ground_state": {"method": "r²SCAN", "program": "dft", "energy_above_hull_meV_per_atom": 0, "magnetic_order": "none"}, "notes_on_the_results": {"notes": ["No line or strength counts as a value, since the structure is unstable.", "The Born charges, as means over directions and each element's atoms, are 1.37 for Cs, 4.68 for Sn, 3.74 for As and −1.83 for O. A line's dipole needn't follow from the mean Born charges, since their principal values run from −3.45 to −1.00 for O.", "An imaginary frequency means that in r²SCAN the crystal would distort along that vibration. Moving the atoms along the vibration at 74i cm⁻¹ would lower the space group to R-3."]}, "run_times": {"this_property": ["r²SCAN DFPT Γ-point phonons, permittivity and Born charges with their ground state (36 atoms, 25 k-points, further k-points of its own for the field's response): 7 s on one H100 GPU."]}}